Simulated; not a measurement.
{"formula": "W2Co3Ir3", "space_group": "Pm", "property": "relaxed structure and formation energy", "method": {"name": "r²SCAN", "program": "dft", "known_error": "On magnetic metals in our tests, it missed measured formation enthalpies by 0.08 eV per atom and volumes by 2% on average. Its competing phases and elements may have used any of our builds. Put on one zero, their energies agreed within 0.13 meV per atom in nine of ten, but about one magnetic run in fifty ended in another state."}, "notes": ["A learned potential took the relaxation's first steps, and DFT finished it. No distortion of lower symmetry was looked for, except any that an order of spins or orbitals brings, so the crystal may be unstable against one.", "The values with spin–orbit coupling rest on a further run, with no atom moved and the spins started along c. All the others leave it out.", "The hull is built from a list of measured and predicted phases of these elements, in the same method. Most of those were relaxed by a learned potential and then loosely by DFT, which in a few left the potential's cell as it was.", "In our tests the cohesive energies of 22 transition metals missed by 0.4 eV per atom on average, and a compound carries its elements' errors in proportion.", "The states at the Fermi level are averaged over about 0.1 eV.", "A label such as W1 counts that element's sites, in the structure's order.", "The formation energy is relative to bcc W, ferromagnetic fcc Co (lower in r²SCAN than its usual form) and fcc Ir.", "Our list of phases has no other structure of this formula, so none was compared.", "r²SCAN puts the magnetic metals Cr, Fe and Co too low in energy beside many of their compounds, so one that has been made can seem unstable, most of all where that element is among its competing phases. In our tests, the formation energies of CoSb, Co₂P, Zr₂Co, HfCo₂, FeGe, FeSi and Cr₃Si lay about 0.1 to 0.2 eV per atom above measured ones, but those of Pt's alloys with Cr or Fe (CrPt₃, FePt, FePt₃ and Fe₃Pt) lay about as far below.", "r²SCAN can give a metal moments that are too large, or that the real one lacks, and can choose the wrong order."], "caution": "Some of these results are doubtful; see the notes after them.", "structure": {"cell": {"a": 5.32, "b": 4.275, "c": 5.335, "beta": 119.46}, "sites": [["W", "1a", 0, 0, 0], ["W", "1b", 0.3229, 0.5, 0.6617], ["Co", "1a", 0.4804, 0, 0.9881], ["Co", "1a", 0.991, 0, 0.496], ["Co", "1b", 0.328, 0.5, 0.1523], ["Ir", "1a", 0.4844, 0, 0.4819], ["Ir", "1b", 0.82, 0.5, 0.1598], ["Ir", "1b", 0.8375, 0.5, 0.6591]], "relaxed_in": "r²SCAN", "before_relaxation": {"source": "a calculated one from the Open Quantum Materials Database", "space_group": "Pm", "cell": {"a": 5.346, "b": 4.262, "c": 5.358, "beta": 119.58}, "sites": [["W", "1a", 0, 0, 0], ["W", "1b", 0.3228, 0.5, 0.6691], ["Co", "1a", 0.4843, 0, 0.9938], ["Co", "1a", 0.9904, 0, 0.496], ["Co", "1b", 0.3265, 0.5, 0.156], ["Ir", "1a", 0.4849, 0, 0.4832], ["Ir", "1b", 0.8174, 0.5, 0.1621], ["Ir", "1b", 0.8303, 0.5, 0.6571]]}}, "values": {"formation_energy_eV_per_atom": -0.163, "energy_above_hull_meV_per_atom": 50, "cohesive_energy_eV_per_atom": 6.6, "band_gap_eV": 0.0, "states_at_fermi_level_per_eV_per_atom": 0.49, "unenhanced_sommerfeld_coefficient_mJ_per_K2_per_mol_of_atoms": 1.17, "density_g_per_cm3": 17.62, "volume_Å3_per_atom": 13.21, "magnetic_order": "antiferromagnetic", "kind_of_order_is_decided_in_this_method": false, "net_moment_μB_per_formula_unit": 0.0, "formation_energy_with_spin_orbit_eV_per_atom": -0.162, "band_gap_with_spin_orbit_eV": 0.0, "states_at_fermi_level_with_spin_orbit_per_eV_per_atom": 0.5, "dimensions_of_bonding": 3, "is_polar": true, "nearest_neighbours_Å": {"W–Ir": 2.58, "Co–Co": 2.59, "Co–Ir": 2.59}, "neighbours": {"W1 and W2": "6 Co at 2.59 to 2.73 Å and 6 Ir at 2.58 to 2.78 Å [anticuboctahedron]", "Co1": "4 Co (2 at 2.59, 1 at 2.64 and 1 at 2.74 Å), 4 W (1 at 2.59, 2 at 2.62 and 1 at 2.73 Å) and 4 Ir (1 at 2.62, 2 at 2.65 and 1 at 2.71 Å) [anticuboctahedron]", "Co2": "6 Ir (2 at 2.59, 2 at 2.65 and 2 at 2.66 Å), 4 W (2 at 2.63 and 2 at 2.67 Å) and 2 Co at 2.64 and 2.74 Å [anticuboctahedron]", "Co3": "2 Co at 2.59 Å, 6 Ir at 2.60 to 2.73 Å and 4 W (1 at 2.60, 2 at 2.62 and 1 at 2.73 Å) [anticuboctahedron]", "Ir1 and Ir2": "4 W at 2.59 to 2.78 Å, 6 Co at 2.60 to 2.72 Å and 2 Ir at 2.62 to 2.72 Å [anticuboctahedron]", "Ir3": "4 W (1 at 2.58, 2 at 2.66 and 1 at 2.74 Å), 4 Co (2 at 2.59, 1 at 2.64 and 1 at 2.73 Å) and 4 Ir (1 at 2.62, 2 at 2.69 and 1 at 2.72 Å) [anticuboctahedron]"}, "shortest_distances_of_other_pairs_Å": {"W–W": 3.72}, "lowest_mixture_of_other_formulas": [{"formula": "WIr2", "space_group": "Pnma", "share_of_atoms": 0.375, "formation_energy_eV_per_atom": -0.367, "structure_is_from": "Alexandria"}, {"formula": "Co", "share_of_atoms": 0.375}, {"formula": "WIr", "space_group": "Pmma", "share_of_atoms": 0.25, "formation_energy_eV_per_atom": -0.301, "structure_is_from": "the Materials Project"}], "energy_above_that_mixture_meV_per_atom": 50}, "notes_on_the_results": {"notes": ["The magnetic order is undecided, since the lowest states are too close to rank with confidence."]}, "run_times": {"relaxation_and_ground_state": ["The learned potential PET-OMat, first guess at the structure, which DFT may not use (8 atoms): 12 s on 4 vCPUs (AMD EPYC).", "r²SCAN single point, 2 runs (8 atoms): 20 s (90 k-points, spin-polarised) and 23 s (420 k-points, light settings) on 4 vCPUs (AMD EPYC).", "r²SCAN single point, 28 runs (spin-polarised): from 13 s (8 atoms, 480 k-points, light settings) to 77 s (16 atoms, 240 k-points, light settings) on 16 vCPUs (AMD EPYC), summing to 17 min.", "r²SCAN relaxation, 4 runs (spin-polarised): from 31 s (8 atoms, 392 k-points, 6 steps) to 56 s (16 atoms, 180 k-points, 5 steps) on 16 vCPUs, summing to 2.9 min.", "r²SCAN single point, 2 runs (16 atoms, 240 k-points, spin-polarised, light settings): 1.8 to 8.8 min each on 16 vCPUs (AMD EPYC).", "r²SCAN single point with band energies (16 atoms, 420 k-points, bands at 276 k-points, spin-polarised): 2.0 min on 16 vCPUs (AMD EPYC).", "r²SCAN single point with density of states (16 atoms, 96 k-points, 768-point k-mesh for the density of states, spin-polarised): 47 s on 16 vCPUs (Intel Xeon).", "r²SCAN+SOC single point with density of states (16 atoms, 96 k-points, 768-point k-mesh for the density of states): 2.0 min on 16 vCPUs (AMD EPYC).", "Together these used 9.4 vCPU-hours."]}}